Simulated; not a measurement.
{"series": "Monolayers with Sb on the site of a cation beside H as an adatom", "what_changes": "the host", "about": "These values are gathered from the members' own records, and the series may have further members that aren't given here. A pair of members is compared in the methods that have both. The methods disagree on it if two put it in opposite orders, each by more than any stated margin, and it's otherwise too close to tell if one is within that margin. Signs are counted likewise. A percentage is null where the mean size is within the margin. Agreement between methods doesn't show that they're right.", "quantities": [{"quantity": "the neutral defect's formation energy, with every element from its own phase, in eV", "methods_and_checks": ["Plane-wave DFT, of single defects or pairs in free-standing monolayers, in cells of 72 to 252 sites at Γ, with no spin–orbit coupling. Each charge's lowest shape and spin was searched for, and charged cells are corrected to a lone defect. HSE06, r²SCAN+rVV10 and rev-vdW-DF2 are relaxed on their own lattices. The screened hybrid, whose exact exchange follows the sheet's screening, is a single point on HSE06's structure. X_Y is X on a site of Y, v a vacancy, ad an adatom and i an interstitial. The levels missed their lab check, by about 15% of the gap against 12 that were measured on substrates, and ordered those no better than chance. HSE06's type of doping was right in 24 of 26 cases. No formation energy was checked against a measurement."], "members": [{"member": "Sb_Mo–H_ad in MoS₂", "HSE06": 5.96, "r²SCAN+rVV10": 5.66, "rev-vdW-DF2": 5.67}, {"member": "Sb_W–H_ad in WS₂", "HSE06": 6.29, "r²SCAN+rVV10": 5.99, "rev-vdW-DF2": 5.92}, {"member": "Sb_W–H_ad in WSe₂", "note": "At the charge 0 the same atoms were 0.3 eV lower as another defect, in HSE06, which isn't counted.", "HSE06": 5.19, "r²SCAN+rVV10": 4.87, "rev-vdW-DF2": 4.76}, {"member": "Sb_Mo–H_ad in MoSe₂", "HSE06": 5.14, "r²SCAN+rVV10": 4.85, "rev-vdW-DF2": 4.77}, {"member": "Sb_Mo–H_ad in MoTe₂", "HSE06": 3.65, "r²SCAN+rVV10": 3.41, "rev-vdW-DF2": 3.33}, {"member": "Sb_B–H_ad in h-BN", "note": "The defect bends or strains the whole cell, so its energies depend on the cell's size, and a substrate would change them.", "HSE06": 5.17, "r²SCAN+rVV10": 5.06, "rev-vdW-DF2": 5.01}, {"member": "Sb_In–H_ad in InSe", "note": "At the charge 0 the same atoms were 0.2 eV lower as another defect, in HSE06, which isn't counted.", "HSE06": 2.72, "r²SCAN+rVV10": 2.75, "rev-vdW-DF2": 2.46}, {"member": "Sb_Sn–H_ad in SnS₂", "HSE06": 1.09, "r²SCAN+rVV10": 1.19, "rev-vdW-DF2": 0.86}, {"member": "Sb_Sn–H_ad in SnSe₂", "HSE06": 0.92, "r²SCAN+rVV10": 1.0, "rev-vdW-DF2": 0.72}, {"member": "Sb_Ga–H_ad in GaS", "HSE06": 3.07, "r²SCAN+rVV10": 3.02, "rev-vdW-DF2": 2.84}], "agreement": {"margin": 0.1, "all methods": {"on_each_member's_sign": {"agree": 10, "disagree": 0}, "on_each_pair's_order": {"agree": 42, "disagree": 0, "too_close_to_tell": 3}}, "r²SCAN+rVV10 against HSE06": {"on_each_member's_sign": {"agree": 10, "disagree": 0}, "on_each_pair's_order": {"agree": 42, "disagree": 0, "too_close_to_tell": 3}, "mean_difference": -0.14, "mean_absolute_difference_as_percent_of_the_mean_size": 4.6, "mean_absolute_difference_in_changes_between_members_as_percent_of_their_mean_size": 8.7}, "rev-vdW-DF2 against HSE06": {"on_each_member's_sign": {"agree": 10, "disagree": 0}, "on_each_pair's_order": {"agree": 42, "disagree": 0, "too_close_to_tell": 3}, "mean_difference": -0.286, "mean_absolute_difference_as_percent_of_the_mean_size": 7.3, "mean_absolute_difference_in_changes_between_members_as_percent_of_their_mean_size": 4.5}}}, {"quantity": "the (+1/0) level, in eV above the middle of each method's own gap", "methods_and_checks": ["Plane-wave DFT, of single defects or pairs in free-standing monolayers, in cells of 72 to 252 sites at Γ, with no spin–orbit coupling. Each charge's lowest shape and spin was searched for, and charged cells are corrected to a lone defect. HSE06, r²SCAN+rVV10 and rev-vdW-DF2 are relaxed on their own lattices. The screened hybrid, whose exact exchange follows the sheet's screening, is a single point on HSE06's structure. X_Y is X on a site of Y, v a vacancy, ad an adatom and i an interstitial. The levels missed their lab check, by about 15% of the gap against 12 that were measured on substrates, and ordered those no better than chance. HSE06's type of doping was right in 24 of 26 cases. No formation energy was checked against a measurement."], "members": [{"member": "Sb_Mo–H_ad in MoS₂", "note": "HSE06's gap is 2.22 eV.", "HSE06": -0.84, "screened hybrid": -0.8, "r²SCAN+rVV10": -0.8, "rev-vdW-DF2": -0.82}, {"member": "Sb_W–H_ad in WS₂", "note": "HSE06's gap is 2.36 eV.", "HSE06": -0.96, "screened hybrid": -0.92, "r²SCAN+rVV10": -0.89, "rev-vdW-DF2": -0.92}, {"member": "Sb_W–H_ad in WSe₂", "note": "HSE06's gap is 2.08 eV. At the charge +1 the same atoms were 0.3 eV lower as another defect, in r²SCAN+rVV10's rough search, which isn't counted. At the charge 0 the same atoms were 0.3 eV lower as another defect, in HSE06, which isn't counted.", "HSE06": -0.83, "screened hybrid": -0.79, "r²SCAN+rVV10": -0.76, "rev-vdW-DF2": -0.79}, {"member": "Sb_Mo–H_ad in MoSe₂", "note": "HSE06's gap is 1.98 eV. At the charge +1 the same atoms were 0.2 eV lower as another defect, in r²SCAN+rVV10's rough search, which isn't counted.", "HSE06": -0.73, "screened hybrid": -0.69, "r²SCAN+rVV10": -0.68, "rev-vdW-DF2": -0.72}, {"member": "Sb_Mo–H_ad in MoTe₂", "note": "HSE06's gap is 1.57 eV.", "HSE06": -0.57, "screened hybrid": -0.5, "r²SCAN+rVV10": -0.51, "rev-vdW-DF2": -0.56}, {"member": "Sb_B–H_ad in h-BN", "note": "HSE06's gap is 5.67 eV.", "HSE06": -1.24, "screened hybrid": -1.1, "r²SCAN+rVV10": -1.56, "rev-vdW-DF2": -1.33}, {"member": "Sb_In–H_ad in InSe", "note": "HSE06's gap is 2.27 eV. At the charge +1 the same atoms were 0.2 eV lower as another defect, in r²SCAN+rVV10's rough search, which isn't counted. At the charge 0 the same atoms were 0.2 eV lower as another defect, in HSE06, which isn't counted.", "HSE06": 0.38, "screened hybrid": 0.32, "r²SCAN+rVV10": 0.2, "rev-vdW-DF2": 0.38}, {"member": "Sb_Sn–H_ad in SnS₂", "note": "HSE06's gap is 2.52 eV.", "HSE06": -0.32, "screened hybrid": -0.29, "r²SCAN+rVV10": -0.34, "rev-vdW-DF2": -0.43}, {"member": "Sb_Sn–H_ad in SnSe₂", "note": "HSE06's gap is 1.52 eV.", "HSE06": -0.35, "screened hybrid": -0.33, "r²SCAN+rVV10": -0.38, "rev-vdW-DF2": -0.44}, {"member": "Sb_Ga–H_ad in GaS", "note": "HSE06's gap is 3.24 eV.", "HSE06": 0.01, "screened hybrid": -0.05, "r²SCAN+rVV10": -0.11, "rev-vdW-DF2": -0.04}], "agreement": {"margin": 0.1, "all methods": {"on_each_member's_sign": {"agree": 9, "disagree": 0, "too_close_to_tell": 1}, "on_each_pair's_order": {"agree": 40, "disagree": 0, "too_close_to_tell": 5}}, "screened hybrid against HSE06": {"on_each_member's_sign": {"agree": 9, "disagree": 0, "too_close_to_tell": 1}, "on_each_pair's_order": {"agree": 42, "disagree": 0, "too_close_to_tell": 3}, "mean_difference": 0.03, "mean_absolute_difference_as_percent_of_the_mean_size": 8.7, "mean_absolute_difference_in_changes_between_members_as_percent_of_their_mean_size": 11.1}, "r²SCAN+rVV10 against HSE06": {"on_each_member's_sign": {"agree": 9, "disagree": 0, "too_close_to_tell": 1}, "on_each_pair's_order": {"agree": 41, "disagree": 0, "too_close_to_tell": 4}, "mean_difference": -0.038, "mean_absolute_difference_as_percent_of_the_mean_size": 15.4, "mean_absolute_difference_in_changes_between_members_as_percent_of_their_mean_size": 25.3}, "rev-vdW-DF2 against HSE06": {"on_each_member's_sign": {"agree": 9, "disagree": 0, "too_close_to_tell": 1}, "on_each_pair's_order": {"agree": 40, "disagree": 0, "too_close_to_tell": 5}, "mean_difference": -0.022, "mean_absolute_difference_as_percent_of_the_mean_size": 7.4, "mean_absolute_difference_in_changes_between_members_as_percent_of_their_mean_size": 11.7}}}, {"quantity": "the (0/-1) level, in eV above the middle of each method's own gap", "methods_and_checks": ["Plane-wave DFT, of single defects or pairs in free-standing monolayers, in cells of 72 to 252 sites at Γ, with no spin–orbit coupling. Each charge's lowest shape and spin was searched for, and charged cells are corrected to a lone defect. HSE06, r²SCAN+rVV10 and rev-vdW-DF2 are relaxed on their own lattices. The screened hybrid, whose exact exchange follows the sheet's screening, is a single point on HSE06's structure. X_Y is X on a site of Y, v a vacancy, ad an adatom and i an interstitial. The levels missed their lab check, by about 15% of the gap against 12 that were measured on substrates, and ordered those no better than chance. HSE06's type of doping was right in 24 of 26 cases. No formation energy was checked against a measurement."], "members": [{"member": "Sb_Mo–H_ad in MoS₂", "note": "HSE06's gap is 2.22 eV.", "HSE06": 0.68, "screened hybrid": 0.67, "r²SCAN+rVV10": 0.64, "rev-vdW-DF2": 0.5}, {"member": "Sb_W–H_ad in WS₂", "note": "HSE06's gap is 2.36 eV.", "HSE06": 0.44, "screened hybrid": 0.45, "r²SCAN+rVV10": 0.44, "rev-vdW-DF2": 0.29}, {"member": "Sb_W–H_ad in WSe₂", "note": "HSE06's gap is 2.08 eV. At the charge 0 the same atoms were 0.3 eV lower as another defect, in HSE06, which isn't counted. At the charge -1 the same atoms were 0.5 eV lower as another defect, in r²SCAN+rVV10's rough search, which isn't counted.", "HSE06": 0.38, "screened hybrid": 0.4, "r²SCAN+rVV10": 0.41, "rev-vdW-DF2": 0.31}, {"member": "Sb_Mo–H_ad in MoSe₂", "note": "HSE06's gap is 1.98 eV. At the charge -1 the same atoms were 0.2 eV lower as another defect, in r²SCAN+rVV10's rough search, which isn't counted.", "HSE06": 0.55, "screened hybrid": 0.55, "r²SCAN+rVV10": 0.56, "rev-vdW-DF2": 0.44}, {"member": "Sb_Mo–H_ad in MoTe₂", "note": "HSE06's gap is 1.57 eV. At the charge -1 the same atoms were 0.3 eV lower as another defect, in r²SCAN+rVV10's rough search, which isn't counted.", "HSE06": 0.33, "screened hybrid": 0.37, "r²SCAN+rVV10": 0.41, "rev-vdW-DF2": 0.41}, {"member": "Sb_B–H_ad in h-BN", "note": "HSE06's gap is 5.67 eV.", "HSE06": 1.61, "screened hybrid": 1.87, "r²SCAN+rVV10": 1.33, "rev-vdW-DF2": 1.35}, {"member": "Sb_In–H_ad in InSe", "note": "HSE06's gap is 2.27 eV. At the charge -1, r²SCAN+rVV10 has another shape or spin than HSE06, and rev-vdW-DF2 starts from that. At the charge 0 the same atoms were 0.2 eV lower as another defect, in HSE06, which isn't counted. At the charge -1 the same atoms were 0.4 eV lower as another defect, in r²SCAN+rVV10's rough search, which isn't counted.", "HSE06": 0.72, "screened hybrid": 0.78, "r²SCAN+rVV10": 0.67, "rev-vdW-DF2": 0.73}, {"member": "Sb_Sn–H_ad in SnS₂", "note": "HSE06's gap is 2.52 eV. At the charge -1 the carrier is lower when spread over the cell in HSE06, where a higher state that holds it is counted.", "HSE06": 1.73, "screened hybrid": 1.75}, {"member": "Sb_Sn–H_ad in SnSe₂", "note": "No such level was found in or near the gap."}, {"member": "Sb_Ga–H_ad in GaS", "note": "HSE06's gap is 3.24 eV.", "HSE06": 0.68, "screened hybrid": 0.72, "r²SCAN+rVV10": 0.67, "rev-vdW-DF2": 0.62}], "agreement": {"margin": 0.1, "all methods": {"on_each_member's_sign": {"agree": 9, "disagree": 0}, "on_each_pair's_order": {"agree": 25, "disagree": 2, "too_close_to_tell": 9}}, "screened hybrid against HSE06": {"on_each_member's_sign": {"agree": 9, "disagree": 0}, "on_each_pair's_order": {"agree": 28, "disagree": 1, "too_close_to_tell": 7}, "mean_difference": 0.0489, "mean_absolute_difference_as_percent_of_the_mean_size": 6.5, "mean_absolute_difference_in_changes_between_members_as_percent_of_their_mean_size": 13.4}, "r²SCAN+rVV10 against HSE06": {"on_each_member's_sign": {"agree": 8, "disagree": 0}, "on_each_pair's_order": {"agree": 21, "disagree": 0, "too_close_to_tell": 7}, "mean_difference": -0.0325, "mean_absolute_difference_as_percent_of_the_mean_size": 9.3, "mean_absolute_difference_in_changes_between_members_as_percent_of_their_mean_size": 26.8}, "rev-vdW-DF2 against HSE06": {"on_each_member's_sign": {"agree": 8, "disagree": 0}, "on_each_pair's_order": {"agree": 19, "disagree": 1, "too_close_to_tell": 8}, "mean_difference": -0.0925, "mean_absolute_difference_as_percent_of_the_mean_size": 17.1, "mean_absolute_difference_in_changes_between_members_as_percent_of_their_mean_size": 31.6}}}]}